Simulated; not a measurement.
{"formula": "HfOs2", "space_group": "P6_3/mmc", "property": "orbital make-up of the electronic states", "method": {"name": "r²SCAN, with Löwdin's projections of the states", "program": "our DFT code", "known_error": "In our tests on 61 crystals, our DFT code and VASP agreed within 0.05 eV on a centre and 1 point on a share nine times in ten, but another choice of orbitals often changes a share by 10 to 60% of itself, and typically moves a centre by 0.1 eV, or by 0.3 for an early metal's d and 0.7 for a metal's p."}, "notes": ["Our DFT code projects the states on free atoms' orbitals, made orthogonal by Löwdin's method, and our own script averages over energy, so counts and shares are approximate.", "A shell's centre is the mean energy of the middle 80% of its filled states, over all its element's atoms, and its marks are the means around their 10% and 90% points. Its count includes its share of the bonds, so a formally empty shell has one too.", "Energies are from the Fermi level, and states are counted down to −12 eV, or −17 for Hf 5d. A shell may have gaps between its marks, so its centre is a mean and needn't be a level. Weight in a distant band can pull a mark far out, and the centre too.", "Densities of states are of both spins, and are converged to about 5%, except beside narrow peaks and in dips. Those at the Fermi level are averaged over about 0.1 eV, so beside a steep edge they take in its tail.", "The rest of the states lies in shells that aren't named, such as most elements' outer s, or in no orbital, as between the atoms. Most metals' empty p shells aren't projected on, so their neighbours' counts and shares take in part of that weight.", "These states are calculated without spin–orbit coupling, which would split Hf 5d and Os 5d."], "caution": "The crystal's structure or ground state is in some doubt; see the notes after the results.", "structure": {"cell": {"a": 5.175, "c": 8.542}, "sites": [["Hf", "4f", "1/3", "2/3", 0.0673], ["Os", "2a", 0, 0, 0], ["Os", "6h", 0.8273, 0.6546, 0.25]], "relaxed_in": "r²SCAN", "starting_structure": "a calculated one from the Materials Project"}, "values": {"filled_shells": {"Hf 5d": {"electrons_per_atom": 3.0, "centre_eV": -2.9, "lower_mark_eV": -5.9, "upper_mark_eV": -0.5}, "Os 5d": {"electrons_per_atom": 6.9, "centre_eV": -3.57, "lower_mark_eV": -6.0, "upper_mark_eV": -0.8}}, "states_at_the_fermi_level_per_eV_per_atom": 0.85, "mean_states_per_eV_per_atom_in_ranges_from_the_fermi_level": {"−1.5 to 0 eV": 0.77, "−0.3 to 0 eV": 0.84, "0 to 0.3 eV": 0.8, "0 to 1.5 eV": 0.83}, "shares_at_the_fermi_level_percent": {"Os 5d": 67, "Hf 5d": 26, "the rest": 8}, "states_at_the_fermi_level_per_eV_per_atom_of_its_element": {"Hf 5d": 0.65, "Os 5d": 0.85}}, "ground_state": {"method": "r²SCAN", "program": "our DFT code", "energy_above_hull_meV_per_atom": 87, "magnetic_order": "none"}, "notes_on_the_results": {"notes": ["Within 1.5 eV of the Fermi level the density of states, per eV and atom and averaged over about 0.1 eV, is highest (1.15) at +1.05 eV. It stays above half of that from −1.28 to +1.43 eV. Within 1.5 eV of the Fermi level it is lowest (0.44) at −1.40 eV.", "The remaining notes are on the crystal's structure and ground state.", "Learned potentials relaxed some other structures of this formula and put them higher, and DFT didn't calculate them, so one may still be lower."]}, "run_times": {"this_property": ["Our DFT code, r²SCAN single point with density of states (12 atoms, 256 k-points, 1,800-point k-mesh for the density of states): 22 s on 16 vCPUs (AMD EPYC)."]}}